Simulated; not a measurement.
{"formula": "CaZrGe2O7", "space_group": "C2", "property": "infrared spectrum", "method": {"name": "r²SCAN, from the harmonic vibrations at Γ and the Born charges", "program": "dft", "known_error": "In our tests of r²SCAN on 200 measured infrared and Raman lines of 41 crystals, half of the frequencies were within 1.6% and nine in ten within 7%, soft ones worst, but no intensity was compared with a measurement."}, "notes": ["By symmetry, the optical modes are 14A + 16B, seen in both Raman and infrared spectra.", "Only a few kinds of bond are examined in naming a mode's motion, so it may also stretch others.", "The lines are at their harmonic, transverse frequencies. Stability away from Γ wasn't calculated. Intensities are areas, averaged over directions and for a mole of the formula as it's written. A relative one has the largest as 100. Brackets give the direction of the field that is absorbed. Only the main shares of the kinetic energy are given.", "The remaining notes are on the crystal's structure and ground state.", "The gap in r²SCAN is typically 20 to 30% too narrow, by our tests."], "structure": {"cell": {"a": 7.001, "b": 8.818, "c": 4.885, "beta": 101.56}, "sites": [["Ca", "2a", 0, 0, 0], ["Zr", "2a", 0, 0.6059, 0], ["Ge", "4c", 0.22, 0.283, 0.4196], ["O", "2b", 0, 0.2141, 0.5], ["O", "4c", 0.1106, 0.7922, 0.2686], ["O", "4c", 0.1903, 0.452, 0.2293], ["O", "4c", 0.2313, 0.6352, 0.7955]], "relaxed_in": "r²SCAN", "starting_structure": "a calculated one from the Open Quantum Materials Database"}, "values": {"infrared_active_lines": 30, "strongest_line_cm-1": 728, "its_intensity_km_per_mol": 1795, "total_intensity_km_per_mol": 9440, "highest_polar_longitudinal_frequency_cm-1": 924, "lines": [{"frequency_cm-1": 50, "symmetry": "B (⊥ b)", "relative_intensity": 5, "raman_active": true, "kinetic_energy": "Ca 70%, O 21%"}, {"frequency_cm-1": 116, "symmetry": "B (⊥ b)", "relative_intensity": 3, "raman_active": true, "kinetic_energy": "O 52%, Ge 30%"}, {"frequency_cm-1": 130, "symmetry": "A (∥ b)", "relative_intensity": 0, "raman_active": true, "kinetic_energy": "O 71%, Ge 24%", "motion": "bends Ge₂O₇ groups"}, {"frequency_cm-1": 162, "symmetry": "B (⊥ b)", "relative_intensity": 0, "raman_active": true, "kinetic_energy": "O 67%, Ge 18%"}, {"frequency_cm-1": 164, "symmetry": "A (∥ b)", "relative_intensity": 0, "raman_active": true, "kinetic_energy": "O 41%, Ge 33%, Ca 20%", "motion": "turns Ge₂O₇ groups"}, {"frequency_cm-1": 187, "symmetry": "B (⊥ b)", "relative_intensity": 5, "raman_active": true, "kinetic_energy": "O 44%, Ca 39%"}, {"frequency_cm-1": 200, "symmetry": "A (∥ b)", "relative_intensity": 12, "raman_active": true, "kinetic_energy": "O 66%, Zr 20%", "motion": "bends Ge₂O₇ groups"}, {"frequency_cm-1": 209, "symmetry": "B (⊥ b)", "relative_intensity": 10, "raman_active": true, "kinetic_energy": "Zr 32%, O 30%, Ge 30%"}, {"frequency_cm-1": 247, "symmetry": "B (⊥ b)", "relative_intensity": 42, "raman_active": true, "kinetic_energy": "O 65%, Zr 25%"}, {"frequency_cm-1": 262, "symmetry": "A (∥ b)", "relative_intensity": 2, "raman_active": true, "kinetic_energy": "O 45%, Ca 28%, Ge 24%"}, {"frequency_cm-1": 270, "symmetry": "B (⊥ b)", "relative_intensity": 36, "raman_active": true, "kinetic_energy": "O 77%, Ge 20%", "motion": "bends Ge₂O₇ groups"}, {"frequency_cm-1": 302, "symmetry": "A (∥ b)", "relative_intensity": 2, "raman_active": true, "kinetic_energy": "O 49%, Zr 27%"}, {"frequency_cm-1": 309, "symmetry": "B (⊥ b)", "relative_intensity": 10, "raman_active": true, "kinetic_energy": "O 85%", "motion": "bends Ge₂O₇ groups"}, {"frequency_cm-1": 316, "symmetry": "A (∥ b)", "relative_intensity": 5, "raman_active": true, "kinetic_energy": "O 57%, Ge 25%, Ca 17%", "motion": "bends Ge₂O₇ groups"}, {"frequency_cm-1": 342, "symmetry": "A (∥ b)", "relative_intensity": 19, "raman_active": true, "kinetic_energy": "O 67%, Ge 23%", "motion": "bends Ge₂O₇ groups"}, {"frequency_cm-1": 346, "symmetry": "B (⊥ b)", "relative_intensity": 7, "raman_active": true, "kinetic_energy": "Ca 32%, Ge 30%, O 23%"}, {"frequency_cm-1": 361, "symmetry": "B (⊥ b)", "relative_intensity": 7, "raman_active": true, "kinetic_energy": "O 55%, Zr 20%, Ge 18%", "motion": "stretches Zr–O"}, {"frequency_cm-1": 382, "symmetry": "A (∥ b)", "relative_intensity": 9, "raman_active": true, "kinetic_energy": "O 56%, Ge 30%", "motion": "bends Ge₂O₇ groups"}, {"frequency_cm-1": 403, "symmetry": "A (∥ b)", "relative_intensity": 5, "raman_active": true, "kinetic_energy": "O 90%", "motion": "bends Ge₂O₇ groups"}, {"frequency_cm-1": 412, "symmetry": "B (⊥ b)", "relative_intensity": 6, "raman_active": true, "kinetic_energy": "O 83%", "motion": "bends Ge₂O₇ groups"}, {"frequency_cm-1": 467, "symmetry": "A (∥ b)", "relative_intensity": 35, "raman_active": true, "kinetic_energy": "O 61%, Ge 38%"}, {"frequency_cm-1": 491, "symmetry": "B (⊥ b)", "relative_intensity": 46, "raman_active": true, "kinetic_energy": "O 81%", "motion": "bends Ge₂O₇ groups"}, {"frequency_cm-1": 532, "symmetry": "A (∥ b)", "relative_intensity": 0, "raman_active": true, "kinetic_energy": "O 97%", "motion": "bends Ge₂O₇ groups"}, {"frequency_cm-1": 728, "symmetry": "B (⊥ b)", "relative_intensity": 100, "raman_active": true, "kinetic_energy": "O 84%, Ge 15%", "motion": "stretches Ge–O antisymmetrically"}, {"frequency_cm-1": 737, "symmetry": "A (∥ b)", "relative_intensity": 78, "raman_active": true, "kinetic_energy": "O 88%", "motion": "stretches Ge–O antisymmetrically"}, {"frequency_cm-1": 747, "symmetry": "B (⊥ b)", "relative_intensity": 64, "raman_active": true, "kinetic_energy": "O 87%", "motion": "stretches Ge–O antisymmetrically"}, {"frequency_cm-1": 778, "symmetry": "B (⊥ b)", "relative_intensity": 1, "raman_active": true, "kinetic_energy": "O 92%", "motion": "stretches Ge–O"}, {"frequency_cm-1": 784, "symmetry": "A (∥ b)", "relative_intensity": 1, "raman_active": true, "kinetic_energy": "O 86%", "motion": "stretches Ge–O antisymmetrically"}, {"frequency_cm-1": 867, "symmetry": "A (∥ b)", "relative_intensity": 3, "raman_active": true, "kinetic_energy": "O 97%", "motion": "stretches Ge–O symmetrically"}, {"frequency_cm-1": 896, "symmetry": "B (⊥ b)", "relative_intensity": 11, "raman_active": true, "kinetic_energy": "O 97%", "motion": "stretches Ge–O antisymmetrically"}]}, "ground_state": {"method": "r²SCAN", "program": "dft", "energy_above_hull_meV_per_atom": 5, "magnetic_order": "none"}, "notes_on_the_results": {"notes": ["The Born charges, as means over directions and each element's atoms, are 2.46 for Ca, 5.24 for Zr, 3.64 for Ge and −2.14 for O. A line's dipole needn't follow from the mean Born charges, since their principal values run from −3.84 to −1.23 for O."]}, "run_times": {"this_property": ["r²SCAN DFPT Γ-point phonons, permittivity and Born charges with their ground state (11 atoms, 75 k-points, further k-points of its own for the field's response): 72 s on 4 vCPUs (Intel Xeon 6975P-C)."]}}